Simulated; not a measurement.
{"formula": "FeAl2Br8", "space_group": "C2/m", "property": "orbital make-up of the electronic states", "method": {"name": "r²SCAN+U+rVV10 (U = 2.5 eV on Fe), with Löwdin's projections of the states", "program": "our DFT code", "known_error": "In our tests on eleven compounds of Cr to Ni, VASP's U, which acts on other orbitals than our DFT code's, gave the d states 1 to 9 points more of the valence edge, in one made the lowest empty state another band's, and moved the d states' centre up by up to 0.4 eV and the anion's p down by up to 0.6 in the five where those were compared, while another choice of orbitals often changes a share by 10 to 60% of itself."}, "notes": ["Our DFT code projects the states on free atoms' orbitals, made orthogonal by Löwdin's method, and our own script averages over energy, so counts and shares are approximate.", "A shell's centre is the mean energy of the middle 80% of its filled states, over all its element's atoms, and its marks are the means around their 10% and 90% points. Its count includes its share of the bonds, so a formally empty shell has one too.", "Energies are from the valence-band top, and states are counted down to −12 eV, or −17 for Al 3p and Br 4p. A shell may have gaps between its marks, so its centre is a mean and needn't be a level. Weight in a distant band can pull a mark far out, and the centre too.", "The U lowers the filled states of the shell that it acts on and raises the empty ones, so these figures depend on its size.", "The shares of the highest filled and the lowest empty state are means over any states that are degenerate with them. Those within 0.3 eV can differ, since a flatter band nearby can outweigh that state.", "The rest of the states lies in shells that aren't named, such as most elements' outer s, or in no orbital, as between the atoms. Most metals' empty p shells aren't projected on, so their neighbours' counts and shares take in part of that weight.", "These states are calculated without spin–orbit coupling, which would split Br 4p.", "The remaining notes are on the crystal's structure and ground state.", "In our tests on five chlorides and bromides, the gap in r²SCAN with a U was up to 1.5 eV too narrow.", "r²SCAN+U+rVV10 can choose the wrong magnetic order, or give one to a crystal that really has none."], "caution": "The crystal's structure or ground state is in some doubt; see the notes after the results.", "values": {"filled_shells": {"Fe 3d": {"electrons_per_atom": 6.2, "centre_eV": -3.45, "lower_mark_eV": -4.9, "upper_mark_eV": -0.2}, "Al 3p": {"electrons_per_atom": 1.6, "centre_eV": null, "lower_mark_eV": null, "upper_mark_eV": -1.8}, "Br 4p": {"electrons_per_atom": 5.4, "centre_eV": -1.65, "lower_mark_eV": -3.8, "upper_mark_eV": -0.3}}, "shares_within_0.3_eV_of_the_valence_band_top_percent": {"Br 4p": 81, "Fe 3d": 17, "Al 3p": 1, "the rest": 1}, "shares_within_0.3_eV_of_the_conduction_band_bottom_percent": {"Fe 3d": 92, "Br 4p": 6, "the rest": 2}, "shares_of_the_highest_filled_state_percent": {"Br 4p": 92, "Fe 3d": 7}, "shares_of_the_lowest_empty_state_percent": {"Fe 3d": 91, "Br 4p": 7, "the rest": 2}}, "structure": {"cell": {"a": 13.231, "b": 8.028, "c": 6.249, "beta": 93.05}, "sites": [["Fe", "2a", 0, 0, 0], ["Al", "4i", 0.1751, 0, 0.6261], ["Br", "4i", 0.1704, 0, 0.2521], ["Br", "4i", 0.3404, 0, 0.7363], ["Br", "8j", 0.0849, 0.2244, 0.7593]], "relaxed_in": "r²SCAN+U+rVV10 (U = 2.5 eV on Fe)", "starting_structure": "a calculated one from the Open Quantum Materials Database"}, "ground_state": {"method": "r²SCAN+U+rVV10", "program": "our DFT code", "energy_above_hull_meV_per_atom": 4, "magnetic_order": "antiferromagnetic"}, "notes_on_the_results": {"notes": ["Part of Al 3p lies far down, among the s bands, which pull its lower mark down to −14.2 eV, and can pull its centre too, which comes out at −6.67 eV, so neither is given as a value.", "The remaining notes are on the crystal's structure and ground state.", "The crystal's relaxation moved far from the starting structure.", "The electrons with a U may settle in several states, and this is the lowest that a search found in this cell."]}, "run_times": {"this_property": ["Our DFT code, r²SCAN+U+rVV10 single point with density of states (22 atoms, 4×4×4 k-mesh, 8×8×8 k-mesh for the density of states, spin-polarised): 2.5 min on 16 vCPUs (AMD EPYC)."]}}